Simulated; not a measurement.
{"material": "amorphous SiO₂/largely crystalline HfO₂ with an oxide layer of Ti, at 3.6×10¹⁴ cations/cm²", "family": "thinner and thicker dipole layers between amorphous silica and largely crystalline hafnia", "design": {"dopant": "Ti", "codopant": null, "share": 50, "cations": 4}, "added_cations_1e14_per_cm2": {"Ti": 3.63}, "method": "Learned potentials made this structure. NEP89 quenched the two films, and PET-MAD relaxed them, and then, with every mass set to 25 u, melted the middle of the stack at 5000 K, held it at 3200 K for 4.5 ps, cooled it to 1400 K in 9 ps and then to 100 K, and relaxed it. r²SCAN at 500 eV (PAW, Γ point, dipole correction) then relaxed it for up to 12 steps, towards 0.12 eV/Å. Atoms tagged 0 stayed where the potentials put them, and those tagged 2 moved as one body. The undoped stacks' and crystalline oxides' values were calculated beforehand in the DFT code, with the same PAW files. A threshold shift is the vacuum step of a blank, which is the same stack with a layer of HfO₂, less this stack's. The blank's layer has as many cations as this one. What HSE06 adds to the blank is taken from a blank with eight. No cell was tested for whether bonds still join the silica to the hafnia.", "check_against_measurements": "At this dose the method failed its check. With La, Al and Y, mean shifts from the blank were 0.165 V off, where predicting no shift gives 0.166, though the three came out in the measured order. From the stack with no layer, which wasn't the check's zero, they were 0.05 V off. The measured values were interpolated or scaled from other doses, and the other elements and quantities are unchecked at this one. Measured with Ti alone, in other stacks: about +0.25 V for 1 nm of its oxide (Maeng et al., Applied Physics Letters 96, 082905, 2010).", "limits": "There is no silicon channel, gate metal or fixed charge, and the layer was put at the interface by hand. The potentials have no explicit long-range electrostatics. PET-MAD's energies favour large dipoles more than r²SCAN's do, so it probably exaggerates differences between layers. The slab's free faces can set its gap. The melt's height is fixed by an assumed volume for each oxide, which the added thickness mostly repeats.", "note": "This is one small glass. Its step scatters from glass to glass by 0.6 to 1.2 V, depending on the layer, so only the mean of many is a prediction. A state's shares are as the DFT code divides it among the atoms, and another division would give other shares.", "zero_of_the_shifts": "The blank only adds HfO₂ to HfO₂, which should shift nothing, yet its vacuum step lies 0.21 ± 0.05 V from that of the stack with no layer, for an unknown cause. So the zero of these shifts is unsure by about that much, and those from the blank were mostly more negative than the measured ones. This layer's mean shift is negative from the blank and positive from the stack with no layer, so the calculation doesn't show which way it moves a threshold.", "threshold_shift_of_all_cells_V": {"mean": -0.083, "standard_error": 0.065, "cells": 126, "mean_from_the_stack_with_no_layer": 0.122}, "r2SCAN": {"vacuum_step_hafnia_less_silica_eV": -1.423, "slab_gap_eV": 3.134, "highest_filled_state_shares": {"Si": 0.0, "O": 0.96, "Hf": 0.04, "Ti": 0.0}, "lowest_empty_state_shares": {"Si": 0.0, "O": 0.21, "Hf": 0.02, "Ti": 0.76}, "threshold_shift_V": -0.122, "largest_force_left_eV_per_angstrom": 0.113, "dopants": {"Ti": {"effective_coordination_number": 4.67, "oxygen_bond_angstrom": 1.89, "share_of_its_oxygens_on_Si": 0.29, "share_of_its_oxygens_on_Hf": 0.71}}, "Si_O_Si_bridges": 42, "oxygens_on_one_Si": 12, "O_O_bonds": 0}, "structure_from_the_learned_potentials": {"cell_angstrom": [10.5, 10.5, 28.0], "elements": "Si O Si Si Si O O O O Si O O Si O O O O O Si O O Si O O Si Si O Si O Si O O O O Si O O Si O Si O O O Si Si O Si Si Si O Si O O O Si O O O O O O O O Si O O O O O Si O O O Hf Hf Hf Hf Hf Hf O Hf O Hf O O O O O Hf Hf O O O O Hf O O O Hf O O O O O Hf O O O O Hf Hf Hf Hf O O O O O O O O Hf O Hf O O O Hf O O O O Hf O O O O Hf O Hf O O Hf O O O O O Ti Ti O O O Ti O Ti", "tags": "111101100011101111100011001001100010010001111001001111000110010000110111121221211111212122211222211112121211212212112211112112211122112222221222111111111111", "positions_angstrom": [[8.074, 6.403, 13.168], [7.086, 10.176, 11.828], [6.686, 8.632, 11.736], [2.238, 7.225, 9.734], [8.864, 7.868, 6.567], [9.932, 2.275, 12.443], [1.083, 6.289, 10.477], [5.533, 2.681, 6.905], [7.373, 4.471, 6.265], [2.384, 2.802, 9.12], [3.207, 9.373, 13.245], [7.52, 2.223, 12.093], [5.259, 5.064, 12.179], [10.433, 10.126, 8.795], [4.248, 10.031, 10.714], [8.894, 1.201, 10.058], [9.506, 7.786, 10.413], [3.273, 1.704, 9.837], [8.148, 7.442, 9.608], [9.747, 3.645, 5.616], [7.304, 3.575, 8.709], [9.928, 2.061, 5.996], [4.028, 5.789, 13.018], [0.428, 7.735, 12.732], [4.35, 5.27, 9.024], [6.373, 3.944, 7.415], [2.648, 8.155, 10.982], [0.784, 9.171, 7.783], [3.167, 4.187, 8.905], [2.721, 5.193, 13.796], [1.65, 4.725, 12.633], [6.188, 0.344, 5.886], [8.029, 0.079, 7.731], [1.421, 7.861, 8.469], [8.82, 2.338, 11.183], [2.064, 2.247, 7.657], [4.922, 0.519, 8.238], [6.364, 1.101, 11.945], [10.311, 8.581, 6.646], [8.949, 4.845, 6.397], [3.718, 6.763, 9.104], [8.741, 6.735, 14.679], [7.732, 7.914, 12.706], [8.5, 4.515, 9.238], [4.558, 0.785, 9.782], [1.906, 10.106, 7.1], [2.13, 1.106, 6.524], [9.423, 2.516, 14.096], [5.07, 1.144, 6.738], [5.334, 5.141, 7.756], [3.785, 8.932, 11.807], [5.187, 8.179, 12.142], [5.769, 1.541, 10.505], [7.859, 5.869, 9.779], [7.746, 10.481, 6.125], [3.649, 1.097, 5.94], [9.071, 6.394, 5.892], [5.086, 5.147, 10.534], [6.706, 5.58, 12.792], [9.815, 1.931, 7.625], [0.899, 1.515, 5.525], [5.418, 0.965, 13.231], [9.45, 4.824, 7.954], [9.256, 0.728, 8.564], [8.181, 7.773, 8.052], [7.981, 8.925, 5.686], [2.548, 2.12, 12.393], [8.213, 3.59, 14.3], [8.751, 1.072, 5.408], [10.395, 6.896, 11.47], [6.881, 8.223, 10.186], [9.138, 3.748, 10.491], [8.967, 9.202, 18.073], [7.102, 9.159, 22.163], [0.348, 7.29, 14.667], [8.852, 6.574, 21.064], [5.35, 1.323, 21.061], [1.726, 2.539, 16.16], [5.35, 6.572, 21.065], [2.006, 6.302, 14.699], [7.128, 4.841, 18.478], [3.174, 3.295, 17.426], [0.238, 10.327, 18.457], [8.625, 1.282, 14.83], [1.849, 10.454, 22.532], [8.755, 6.48, 18.818], [0.105, 5.166, 20.584], [1.915, 5.984, 18.904], [0.101, 9.161, 22.163], [1.85, 6.573, 21.068], [0.098, 10.415, 20.579], [0.241, 1.31, 17.022], [1.886, 0.987, 19.05], [3.599, 10.41, 20.577], [0.101, 3.909, 22.165], [7.102, 2.436, 20.773], [1.848, 2.759, 22.589], [2.962, 3.856, 14.718], [3.708, 5.0, 18.378], [3.886, 8.834, 16.482], [9.018, 3.973, 18.962], [8.852, 8.01, 22.59], [2.558, 1.195, 14.829], [5.35, 10.451, 22.534], [3.433, 10.065, 18.499], [0.102, 7.692, 20.773], [5.48, 3.712, 18.335], [3.571, 0.867, 16.983], [8.849, 10.452, 22.538], [2.749, 9.72, 15.106], [8.852, 1.324, 21.063], [3.601, 9.159, 22.162], [8.49, 7.475, 16.977], [1.851, 8.013, 22.592], [0.427, 3.807, 17.326], [3.999, 6.081, 16.831], [7.103, 10.409, 20.578], [3.6, 7.685, 20.776], [0.938, 9.028, 15.304], [6.895, 8.747, 16.742], [1.166, 3.05, 10.155], [7.008, 10.212, 18.277], [0.1, 2.443, 20.77], [4.061, 2.317, 13.775], [6.959, 6.159, 16.95], [7.102, 7.686, 20.774], [8.848, 5.201, 22.535], [5.267, 7.547, 17.268], [8.839, 1.201, 18.869], [5.287, 9.035, 18.7], [5.351, 2.759, 22.588], [3.597, 5.158, 20.582], [0.082, 5.452, 18.388], [5.289, 1.082, 18.931], [7.098, 5.16, 20.579], [3.6, 2.436, 20.774], [5.349, 5.2, 22.537], [3.599, 3.908, 22.165], [8.852, 2.76, 22.591], [1.848, 1.325, 21.06], [5.401, 6.262, 18.976], [5.351, 8.01, 22.588], [7.101, 3.907, 22.163], [1.851, 5.202, 22.544], [5.348, 2.659, 15.482], [0.357, 2.923, 14.675], [7.898, 3.348, 16.913], [9.333, 5.857, 12.236], [4.91, 2.104, 17.372], [7.214, 2.407, 15.439], [1.718, 9.074, 18.245], [10.355, 6.69, 16.741], [5.06, 3.531, 12.607], [1.227, 3.109, 11.989], [6.652, 1.086, 16.867], [9.389, 2.64, 17.768]]}, "structure_after_r2SCAN": {"cell_angstrom": [10.5, 10.5, 28.0], "elements": "Si O Si Si Si O O O O Si O O Si O O O O O Si O O Si O O Si Si O Si O Si O O O O Si O O Si O Si O O O Si Si O Si Si Si O Si O O O Si O O O O O O O O Si O O O O O Si O O O Hf Hf Hf Hf Hf Hf O Hf O Hf O O O O O Hf Hf O O O O Hf O O O Hf O O O O O Hf O O O O Hf Hf Hf Hf O O O O O O O O Hf O Hf O O O Hf O O O O Hf O O O O Hf O Hf O O Hf O O O O O Ti Ti O O O Ti O Ti", "tags": "111101100011101111100011001001100010010001111001001111000110010000110111121221211111212122211222211112121211212212112211112112211122112222221222111111111111", "positions_angstrom": [[8.174, 6.472, 13.119], [7.131, 10.214, 11.742], [6.74, 8.668, 11.717], [2.264, 7.25, 9.725], [8.864, 7.868, 6.567], [9.995, 2.2, 12.326], [1.129, 6.311, 10.472], [5.533, 2.681, 6.905], [7.373, 4.471, 6.265], [2.384, 2.802, 9.12], [3.279, 9.42, 13.204], [7.563, 2.256, 12.049], [5.372, 5.111, 12.129], [10.433, 10.126, 8.795], [4.332, 10.037, 10.694], [8.866, 1.196, 10.035], [9.541, 7.806, 10.377], [3.252, 1.676, 9.824], [8.171, 7.44, 9.601], [9.747, 3.645, 5.616], [7.304, 3.575, 8.709], [9.928, 2.061, 5.996], [4.145, 5.834, 12.958], [0.472, 7.807, 12.689], [4.35, 5.27, 9.024], [6.373, 3.944, 7.415], [2.702, 8.184, 10.963], [0.784, 9.171, 7.783], [3.167, 4.187, 8.905], [2.832, 5.263, 13.727], [1.736, 4.798, 12.597], [6.188, 0.344, 5.886], [8.029, 0.079, 7.731], [1.421, 7.861, 8.469], [8.858, 2.346, 11.131], [2.064, 2.247, 7.657], [4.922, 0.519, 8.238], [6.413, 1.134, 11.886], [10.311, 8.581, 6.646], [8.949, 4.845, 6.397], [3.718, 6.763, 9.104], [8.872, 6.787, 14.616], [7.813, 7.987, 12.691], [8.501, 4.52, 9.23], [4.568, 0.809, 9.77], [1.906, 10.106, 7.1], [2.13, 1.106, 6.524], [9.549, 2.441, 13.955], [5.07, 1.144, 6.738], [5.334, 5.141, 7.756], [3.851, 8.948, 11.78], [5.253, 8.212, 12.152], [5.758, 1.607, 10.486], [7.879, 5.871, 9.79], [7.746, 10.481, 6.125], [3.649, 1.097, 5.94], [9.071, 6.394, 5.892], [5.141, 5.162, 10.498], [6.807, 5.647, 12.751], [9.815, 1.931, 7.625], [0.899, 1.515, 5.525], [5.509, 0.979, 13.204], [9.45, 4.824, 7.954], [9.256, 0.728, 8.564], [8.181, 7.773, 8.052], [7.981, 8.925, 5.686], [2.682, 2.213, 12.342], [8.354, 3.507, 14.241], [8.751, 1.072, 5.408], [10.449, 6.944, 11.437], [6.905, 8.212, 10.184], [9.172, 3.757, 10.464], [9.136, 9.072, 17.856], [7.306, 8.966, 21.961], [0.53, 7.41, 14.628], [9.056, 6.382, 20.862], [5.553, 1.13, 20.86], [1.814, 2.565, 15.97], [5.553, 6.379, 20.864], [2.178, 6.432, 14.603], [7.306, 4.67, 18.287], [3.345, 3.04, 17.276], [0.44, 10.177, 18.238], [8.81, 1.181, 14.684], [2.052, 10.26, 22.331], [8.916, 6.32, 18.625], [0.308, 4.973, 20.383], [2.118, 5.798, 18.705], [0.305, 8.968, 21.962], [2.053, 6.38, 20.867], [0.301, 10.222, 20.378], [0.432, 1.257, 16.855], [2.103, 0.797, 18.825], [3.802, 10.217, 20.376], [0.304, 3.716, 21.964], [7.305, 2.243, 20.572], [2.052, 2.566, 22.388], [3.066, 3.926, 14.652], [3.901, 4.783, 18.192], [3.993, 8.574, 16.367], [9.213, 3.834, 18.81], [9.055, 7.817, 22.389], [2.736, 1.236, 14.767], [5.553, 10.258, 22.333], [3.624, 9.808, 18.336], [0.305, 7.498, 20.572], [5.658, 3.517, 18.18], [3.893, 0.527, 16.76], [9.052, 10.259, 22.337], [2.976, 9.748, 15.095], [9.055, 1.13, 20.862], [3.804, 8.966, 21.96], [8.628, 7.331, 16.768], [2.054, 7.82, 22.39], [0.53, 3.776, 17.076], [4.207, 5.821, 16.63], [7.306, 10.216, 20.376], [3.803, 7.492, 20.575], [1.128, 9.135, 15.306], [7.033, 8.583, 16.549], [1.19, 3.071, 10.176], [7.178, 10.02, 18.084], [0.304, 2.25, 20.569], [4.191, 2.379, 13.718], [7.137, 5.972, 16.752], [7.305, 7.493, 20.573], [9.051, 5.008, 22.334], [5.43, 7.337, 17.067], [9.038, 1.039, 18.681], [5.484, 8.813, 18.53], [5.554, 2.566, 22.386], [3.8, 4.965, 20.38], [0.262, 5.367, 18.2], [5.494, 0.88, 18.748], [7.302, 4.967, 20.378], [3.803, 2.243, 20.573], [5.552, 5.008, 22.336], [3.803, 3.715, 21.964], [9.056, 2.567, 22.39], [2.051, 1.132, 20.858], [5.58, 6.067, 18.776], [5.554, 7.817, 22.387], [7.304, 3.714, 21.962], [2.054, 5.009, 22.343], [5.498, 2.592, 15.411], [0.518, 2.903, 14.396], [8.043, 3.189, 16.803], [9.404, 5.896, 12.19], [5.076, 1.916, 17.214], [7.356, 2.27, 15.31], [1.876, 8.865, 18.142], [10.551, 6.642, 16.59], [5.214, 3.584, 12.584], [1.298, 3.146, 12.021], [6.845, 0.919, 16.67], [9.558, 2.507, 17.633]]}, "run_times": ["melt and quench of 2 cells with the learned potential PET-MAD, 64 runs (156 atoms): 2,020 to 5,730 s each on 4 vCPUs (AMD EPYC, Intel Xeon).", "r²SCAN relaxation, 128 runs (156 atoms): 102 to 724 s each on 16 vCPUs (AMD EPYC, Intel Xeon).", "HSE06 single point, 4 runs (156 atoms): 364 to 575 s each on 16 vCPUs (AMD EPYC)."]}